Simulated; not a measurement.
{"formula": "Mn11Si5", "space_group": "Pm-3m", "property": "optical response and colour of a metal", "method": {"name": "r²SCAN", "program": "dft", "known_error": "In our tests on 21 metals, its reflectance near 633 nm missed the measured one by 4 percentage points in the median, but by 19 to 28 in copper, TiN and AuAl₂, and in an earlier test by 38 in VN."}, "notes": ["The spectrum is that of independent particles, without local fields or spin–orbit coupling. The free electrons' damping isn't calculated, but taken as 0.1 eV. The transitions between bands are smeared by 0.1 eV, and their lifetimes, which would smooth peaks and dips, are left out.", "A reflectance is a flat surface's at normal incidence, and the colour is that of its mirror reflection in daylight. They and ε are means over polarisations. The film is free-standing and has that mean ε, and the sunlight is AM1.5G. The sphere is far smaller than the wavelength, and a value for a range is a mean over photon energy. The dip is the lowest clear local minimum from 390 to 750 nm, and its place is only rough.", "These are the figures of the magnetic order that is given, and can change much with that order. The plasma energy and colour can be far off if the moments are false.", "The lowest plasmon is taken as the first energy at which ε₁ rises through zero with an ε₂ under 2, or under 5 if that zero is sharp. The strongest peak of energy loss can lie far higher. Over 8 eV ε₁ often grazes zero, so the plasmon can be many eV wide, and another zero could have counted. Its energy hasn't been tested against measurement.", "The remaining notes are on the crystal's structure and ground state.", "r²SCAN can give a metal moments that are too large, or that the real one lacks, and can choose the wrong order.", "r²SCAN's large moments on Mn made several metals' volumes over 5% too large in our tests."], "structure": {"cell": {"a": 5.622}, "sites": [["Mn", "3c", 0, 0.5, 0.5], ["Mn", "8g", 0.2461, 0.2461, 0.2461], ["Si", "1a", 0, 0, 0], ["Si", "1b", 0.5, 0.5, 0.5], ["Si", "3d", 0.5, 0, 0]], "relaxed_in": "r²SCAN", "starting_structure": "a guess, made by putting other elements into another crystal's structure, and relaxing or resizing it with learned potentials"}, "values": {"unscreened_plasma_energy_of_free_electrons_eV": 2.34, "lowest_plasmon_eV": 22.02, "interband_onset_eV": null, "reflectance_percent": {"450 nm": 50, "550 nm": 43, "633 nm": 44, "650 nm": 44}, "permittivity_at_633_nm": {"ε1": 9.0, "ε2": 15}, "dip_in_reflectance": {"wavelength_nm": 560, "reflectance_percent": 42}, "interband_ε2": {"0.5 eV": 48, "0.75 eV": 35, "1 eV": 31, "1.25 eV": 21, "1.5 eV": 18, "2 eV": 15, "3 eV": 23, "5 eV": 8.0}, "colour_CIELAB": {"L*": 72, "a*": 2, "b*": -6, "C*": 7}, "sunlight_absorbed_by_an_opaque_piece_percent": 50, "daylight_through_a_10_nm_film_percent": 28, "absorption_of_a_small_sphere_in_water_um2_per_um3": {"400 to 700 nm": 8.5, "700 to 1350 nm": 5.5}, "mean_interband_ε2_from_800_to_2500_nm": 28}, "ground_state": {"method": "r²SCAN", "program": "dft", "energy_above_hull_meV_per_atom": 129, "magnetic_order": "ferrimagnetic"}, "notes_on_the_results": {"notes": ["The DFT code found the electrons' ground state again for the spectrum, with its own PAW datasets, at the structure that an earlier build had relaxed. The spectrum's ε₁ includes, at each photon energy, the part from the empty bands above those that are summed, and from the atoms' cores where their datasets allow that.", "The mean ε₁ first rises through zero at 0.63 eV, but with an ε₂ of 35 that is too damped to count as a plasmon. The lowest zero that is sharp, or has little loss, is the plasmon at 22.02 eV.", "Up to 8 eV, the mean ε₂ of the transitions between bands has a local peak of 24 at 3.4 eV. It is already over 1 at 0.3 eV, the lowest energy that is looked at, so no onset is given. A clear window, in which it stays under 1 just above the plasmon, is looked for only where the plasmon lies under 5 eV.", "Between 0.5 and 5 eV, a small sphere of it in water absorbs with its most prominent peak at 4.92 eV, where its cross-section for each volume is 59 μm² per μm³ and ε is −1.0 + 8.1i. The sphere's plasmon needs ε₁ near −3.5 and a small ε₂."]}, "run_times": {"this_property": ["r²SCAN single point with independent-particle optics (16 atoms, 500 k-points, 119 empty bands, k·p interpolation between the k-points, spin-polarised): 2.5 min on 16 vCPUs (Intel Xeon)."]}}